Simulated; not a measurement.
{"material": "TaCo₂ on 4H-SiC(0001)", "family": "contacts to silicon carbide", "design": {"semiconductor": "4H-SiC", "face": "(0001)", "contact": "TaCo2"}, "method": "Our DFT code. The contact is strained by up to 7% to fit the semiconductor's face, in up to eight orientations. For each, the learned potential PET-MAD searches where the two crystals end and how their outer atoms lie. Cells are ranked by its interface energy plus its energy for straining 1 nm of the contact. The lowest four, of those within 0.4 J/m² of the lowest, are relaxed in r²SCAN with PAW at 480 eV. Each alternates semiconductor and contact, with no vacuum and two interfaces, which are searched separately. Unless the face is polar, its barrier is the mean of the two. The electrostatic potential in the semiconductor's middle places the bulk's HSE06 band edges against r²SCAN's Fermi level, and the result is the mean over the cells. A cell's k-mesh is shifted to leave out the zone's centre and its other high-symmetry points, so that r²SCAN's narrow gap holds the Fermi level back less. VASP supplied the edges' small steps from the k-mesh to the true extrema, and the valence edge's rise by spin–orbit coupling.", "check_against_measurements": {"summary": "This method failed its comparison with measurements on such contacts. Against 8 published barriers of cleanly laid or reacted contacts on bare 6H-SiC, it was 0.39 eV off (root mean square), and 0.18 eV too high on average. Seven more, on oxygen-covered 3C-SiC, were 0.71 eV too low. Over all 15, the difference between two contacts was 0.51 eV off, which is worse than the 0.41 eV of predicting none, and had the right sign in only 12 of 23 pairs that differ by 0.2 eV or more. Most compounds, and interface energies, are unchecked. The calculated gaps are 0.11 to 0.14 eV under the measured ones in Hara's thesis (Kyoto University). So these values are this method's, and aren't known to be a real contact's.", "properties": {}}, "no_result": "2 of its 2 cells gave no result, as their electrons didn't reach self-consistency, their distances or energies were impossible, or their runs were lost.", "run_times": ["structure search with the learned potential PET-MAD, 2 runs (181 to 264 atoms): 697 to 1,243 s each on 16 vCPUs (AMD EPYC)."]}